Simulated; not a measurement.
{"formula": "CaMn2As2", "space_group": "P-3m1", "property": "surface energy and band edges", "of": {"face": "(1 1 -2 1)", "termination": "Mn, with As at 0.24 Å beneath it as cut"}, "method": {"name": "r²SCAN on a slab, with HSE06 for the band edges that are marked so", "program": "dft", "known_error": "Magnets with a gap are untested, and on ten faces of other crystals ionisation energies were on average 0.8 eV too low in r²SCAN and 0.4 eV off in HSE06, and up to 1.7 and 1.1 too low."}, "notes": ["The slab was started in the crystal's magnetic order, and no other was tried at the face.", "The moments are sizes, for each element's outermost atoms, however deep those lie. Each is within a sphere whose radius is about 0.4 of its atom's shortest bond, so a change in that bond at the face changes the value by that alone.", "The cut breaks 11.3 Mn–As (2.52 to 2.58 Å) and 7.5 Ca–As (3.03 Å) bonds per nm², besides 5.6 Mn–Mn (2.96 Å) contacts, for the two new faces together.", "The slab's atoms weren't shaken in DFT, so any distortion that orders the orbitals at the face may have been missed. In our tests with a U on six faces whose ions have a choice of orbitals, shaking lowered two surface energies, by 12 and 23%.", "The slab is bare and stoichiometric. A learned potential (PET-OMat) chose its cut and starting positions, from which r²SCAN relaxed it, with its middle held. A reconstruction may have been missed.", "The remaining notes are on the crystal's structure and ground state.", "A non-collinear magnetic order, of which none was calculated, may be lower.", "r²SCAN can choose the wrong magnetic order, or give one to a crystal that really has none."], "caution": "Some of these results are doubtful; see the notes after them.", "structure": {"cell": {"a": 4.225, "c": 6.968}, "sites": [["Ca", "1a", 0, 0, 0], ["Mn", "2d", "1/3", "2/3", 0.3797], ["As", "2d", "1/3", "2/3", 0.7414]], "relaxed_in": "r²SCAN", "starting_structure": "a calculated one from the Materials Project", "slab": {"atoms": 45, "thickness_A": 18.2, "surface_cell": {"a": 7.32, "b": 8.15, "gamma": 63.3}}}, "values": {"surface_energy_J_per_m2": 1.19, "ionisation_energy_eV": 4.18, "electron_affinity_eV": 3.79, "ionisation_energy_hse06_eV": 4.58, "electron_affinity_hse06_eV": 3.58, "gap_at_face_eV": 0.39, "tensile_surface_stress_averaged_over_directions_N_per_m": 0.6, "outer_atoms_move_out_from_slab_middle_A": {"Mn": -1.09}, "moment_within_spheres_of_topmost_atoms_μB": {"Mn": 4.14}, "their_moment_within_spheres_in_the_crystal_μB": {"Mn": 4.05}}, "ground_state": {"method": "r²SCAN", "program": "dft", "energy_above_hull_meV_per_atom": 0, "magnetic_order": "antiferromagnetic"}, "notes_on_the_results": {"notes": ["Relaxing forms new Mn–Mn bonds of 2.76 Å in place of severed ones.", "It moves Mn atoms by up to 2.0 Å, so the values are of a face that has rearranged, and may no longer end as it was cut.", "The remaining notes are on the crystal's structure and ground state.", "Learned potentials relaxed some other structures of this formula and put them higher, and DFT didn't calculate them, so one may still be lower.", "In rougher runs, whose k-points may differ, another magnetic order lies only 0.3 meV per Mn above the one that is given, and has a gap in r²SCAN that is about 0.6 eV wider.", "Without a U, the gap in r²SCAN of a compound with moments on an open d shell can be several times too narrow."]}, "run_times": {"this_property": ["The learned potential PET-OMat, first guess at the structure, which DFT may not use (5 atoms): 14 s on 4 vCPUs (AMD EPYC).", "The learned potential PET-OMat, screening and relaxations of candidate slabs, 2 runs (at most 96 atoms): 53 s (1 face) and 2.9 min (12 faces) on 16 vCPUs (AMD EPYC).", "r²SCAN relaxation in a fixed cell, 4 runs (spin-polarised, cell with vacuum): from 45 s (30 atoms, 18 k-points, 2 steps) to 2.5 min (30 atoms, 12 k-points, 14 steps) on 16 vCPUs (AMD EPYC), summing to 6.8 min.", "r²SCAN single point, 5 runs (spin-polarised, cell with vacuum): from 27 s (30 atoms, 6 k-points) to 97 s (45 atoms, 16 k-points) on 16 vCPUs (AMD EPYC), summing to 4.3 min.", "r²SCAN single point, 3 runs (spin-polarised): from 41 s (20 atoms, 8 k-points, cell with vacuum) to 45 s (5 atoms, 308 k-points) on 4 vCPUs (AMD EPYC), summing to 2.1 min.", "r²SCAN single point with band energies, 2 runs (spin-polarised, cell with vacuum): 2.2 min (30 atoms, 28 k-points, bands at 32 k-points) and 3.6 min (45 atoms, 16 k-points, bands at 20 k-points) on 16 vCPUs (AMD EPYC).", "r²SCAN single point with band energies, 2 runs (5 atoms, bands at 1 k-point, spin-polarised): 10 s (75 k-points) and 15 s (240 k-points) on 4 vCPUs (AMD EPYC).", "HSE06 single point with band energies (5 atoms, 75 k-points, bands at 2 k-points, spin-polarised): 27 s on 16 vCPUs (AMD EPYC).", "HSE06 single point (5 atoms, 75 k-points, spin-polarised): 16 s on 16 vCPUs (AMD EPYC).", "HSE06 single point, 2 runs (spin-polarised, cell with vacuum): 87 s (20 atoms, 8 k-points) and 3.0 min (30 atoms, 6 k-points) on 16 vCPUs (AMD EPYC).", "Together these used 7.1 vCPU-hours.", "These runs were for 2 cuts of its faces together."]}}